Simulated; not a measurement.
{"formula": "PbMnH2Cl8", "space_group": "C2/m", "property": "altermagnetism and spin splitting", "method": {"name": "r²SCAN+U+rVV10 (U = 1.7 eV on Mn)", "program": "dft", "known_error": "Its classing of a given order agreed with a second analysis for all 137 antiferromagnets in our tests, so it is as sure as the calculated order and structure."}, "notes": ["These values belong to the calculated collinear order, which may well not be the real one, and another order would have others.", "In the calculated order, spins are opposed in half of the Mn–Mn pairs at 6.14 Å and in all at 7.11 Å. The real crystal's pattern can be another.", "The values leave out spin–orbit coupling.", "The remaining notes are on the crystal's structure and ground state.", "In our tests on five chlorides and bromides, the gap in r²SCAN with a U was up to 1.5 eV too narrow.", "r²SCAN+U+rVV10 can choose the wrong magnetic order, or give one to a crystal that really has none."], "structure": {"cell": {"a": 10.005, "b": 7.105, "c": 7.83, "beta": 96.49}, "sites": [["Pb", "2a", 0, 0, 0], ["Mn", "2c", 0, 0, 0.5], ["H", "4i", 0.2679, 0, 0.7784], ["Cl", "4i", 0.2284, 0, 0.5311], ["Cl", "4i", 0.2961, 0, 0.9529], ["Cl", "8j", 0.0025, 0.2336, 0.7035]], "relaxed_in": "r²SCAN+U+rVV10 (U = 1.7 eV on Mn)", "starting_structure": "a calculated one from the Alexandria database"}, "values": {"is_altermagnet": false, "largest_spin_moment_within_a_sphere_μB": 3.11}, "ground_state": {"method": "r²SCAN+U+rVV10", "program": "dft", "energy_above_hull_meV_per_atom": 54, "magnetic_order": "antiferromagnetic"}, "notes_on_the_results": {"notes": ["It isn't an altermagnet, since a translation takes one spin's atoms to the other's, which makes the two spins' bands the same at every k-point. None of the orders that were searched is one.", "The remaining notes are on the crystal's structure and ground state.", "The crystal's relaxation began in space group P-1 with 12 atoms in the primitive cell, and ended within 0.03 Å of the higher symmetry of space group C2/m."]}}